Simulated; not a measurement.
{"formula": "SmRu2", "space_group": "P6_3/mmc", "property": "surface energy and work function", "of": {"face": "(0 0 0 1)", "terminations": ["Ru, with Sm at 0.61 Å beneath it as cut", "Sm, with 3 Ru at 1.66 Å beneath it as cut"]}, "method": {"name": "r²SCAN on a slab", "program": "our DFT code", "known_error": "In our r²SCAN tests on four faces of Fe and Ni, work functions were 0.25 to 1.0 eV too low, and Fe's mean surface energy matched measurement; other magnets' are untested."}, "notes": ["Those differ slightly, which adds to the error of any difference between the runs, and can by itself fail a check.", "The slab was started in the crystal's magnetic order, and no other was tried at the face.", "The surface stress is rough: in our test on one face of a metal, it went from 0.8 to 1.9 N/m with the mesh and the thickness.", "The moments are sizes, for each element's outermost atoms, however deep those lie. Each is within a sphere whose radius is about 0.4 of its atom's shortest bond, so a change in that bond at the face changes the value by that alone.", "The cut breaks 37.5 Sm–Ru (3.10 to 3.24 Å), 12.5 Ru–Ru (2.74 Å) and 12.5 Sm–Sm (3.27 Å) bonds per nm², for the two new faces together.", "The slab's two sides differ, so its energy and stress are their means, and any pair of numbers is in the order of the terminations.", "The slab is bare and stoichiometric. A learned potential (PET-OMat) chose its cut and starting positions, from which r²SCAN relaxed it, with its middle held. A reconstruction may have been missed, and no other thickness was tried.", "The remaining notes are on the crystal's structure and ground state.", "Sm is calculated as trivalent, with its 4f electrons held in the core, so their moment and levels are left out. Its PAW file is pslibrary's, regenerated with an added f projector that was set by agreement with VASP."], "caution": "The crystal's structure or ground state is in some doubt; see the notes after the results.", "structure": {"cell": {"a": 5.261, "c": 9.059}, "sites": [["Sm", "4f", "1/3", "2/3", 0.0668], ["Ru", "2a", 0, 0, 0], ["Ru", "6h", 0.8306, 0.6612, 0.25]], "relaxed_in": "r²SCAN", "starting_structure": "a calculated one from the Materials Project", "slab": {"atoms": 24, "thickness_A": 18.1, "surface_cell": {"a": 5.26, "b": 5.26, "gamma": 120.0}}}, "values": {"mean_surface_energy_J_per_m2": 1.75, "work_function_eV": [2.85, 1.99], "mean_tensile_surface_stress_averaged_over_directions_N_per_m": 2.0, "outer_atoms_move_out_from_slab_middle_A": [{"Ru": -0.42}, {"Sm": -0.11}], "moment_within_spheres_of_topmost_atoms_μB": [{"Ru": 0.39}, {"Ru": 0.13}], "their_moment_within_spheres_in_the_crystal_μB": [{"Ru": 0.0}, {"Ru": 0.4}]}, "ground_state": {"method": "r²SCAN", "program": "our DFT code", "energy_above_hull_meV_per_atom": 0, "magnetic_order_without_4f_moments": "antiferromagnetic", "kind_of_order_is_decided_in_this_method": false}, "notes_on_the_results": {"notes": ["Another cut of this face gives 1.71 J/m².", "The remaining notes are on the crystal's structure and ground state.", "Learned potentials relaxed some other structures of this formula and put them higher, and DFT didn't calculate them, so one may still be lower.", "The magnetic order is undecided, since the lowest states are too close to rank with confidence. DFT often gives a metal weak moments, outside its 4f shells, that the real one lacks, so this one's may not be real. In the real crystal, ordered 4f spins can induce such weak moments, and set their order.", "The ground state leaves out spin–orbit coupling, which is strong on Ru, and can change or remove the moments, and with them the order and any gap."]}, "run_times": {"this_property": ["The learned potential PET-OMat, first guess at the structure, which DFT may not use (12 atoms): 9 s on 4 vCPUs (AMD EPYC).", "The learned potential PET-OMat, screening and relaxations of candidate slabs, 3 runs (at most 96 atoms): from 51 s (1 face) to 4.2 min (12 faces) on 16 vCPUs, summing to 6.5 min.", "Our DFT code, r²SCAN relaxation in a fixed cell (36 atoms, 28 k-points, spin-polarised, cell with vacuum, 6 steps): 9 s on one H100 GPU.", "Our DFT code, r²SCAN single point (36 atoms, 66 k-points, spin-polarised, cell with vacuum): 48 s on one H100 GPU.", "Our DFT code, r²SCAN single point (12 atoms, 990 k-points, spin-polarised): 1.7 min on 16 vCPUs (AMD EPYC).", "Our DFT code, r²SCAN single point (12 atoms, 968 k-points, spin-polarised): 4.4 min on 4 vCPUs (Intel Xeon Platinum 8488C).", "Our DFT code, r²SCAN single point (24 atoms, 528 k-points, spin-polarised): 13 s on one H100 GPU.", "Our DFT code, r²SCAN single point (24 atoms, 576 k-points, spin-polarised): 10 min on 32 vCPUs (Intel Xeon).", "Our DFT code, r²SCAN relaxation in a fixed cell, 5 runs (spin-polarised, cell with vacuum): from 5.0 min (24 atoms, 49 k-points, 4 steps) to 27 min (72 atoms, 16 k-points, 8 steps) on 16 vCPUs, summing to 68 min.", "Our DFT code, r²SCAN single point, 4 runs (spin-polarised): from 85 s (24 atoms, 121 k-points, cell with vacuum) to 8.4 min (36 atoms, 66 k-points, cell with vacuum) on 16 vCPUs (AMD EPYC), summing to 21 min.", "Our DFT code, r²SCAN single point (72 atoms, 36 k-points, spin-polarised, cell with vacuum): 16 min on 32 vCPUs (AMD EPYC).", "Together these used 40 vCPU-hours and 70 s of an H100.", "These runs were for 5 cuts of its faces together."]}}